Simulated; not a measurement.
{"formula": "Ti4V3Mo4", "space_group": "C2/m", "property": "electric field gradients and quadrupole couplings", "method": {"name": "r²SCAN", "program": "dft", "known_error": "In our tests on 74 crystals, none a known magnet or with a U, 83 quadrupole couplings lay typically 10% from the measured ones, but small ones can be far off, and in four salts with nearly degenerate d orbitals Fe's Mössbauer splittings were mostly 1.6 to 3 times too large."}, "notes": ["The gradients are for atoms at rest. Vzz is the tensor's principal value of largest size. A coupling is the size of eQVzz/h, for the isotope's tabulated quadrupole moment Q (Stone, IAEA, INDC(NDS)-0833, 2021). A site's number counts its element's sites in the structure's order.", "The gradients are those of the magnetic state, whose order, uneven filling of the orbitals or slight distortion can give a site a gradient or an asymmetry that the structure's symmetry forbids. Where it makes a site's atoms differ, the largest is given. An NQR line leaves out the hyperfine field of that order, which would split it.", "The remaining notes are on the crystal's structure and ground state.", "r²SCAN can give a metal moments that are too large, or that the real one lacks, and can choose the wrong order."], "structure": {"cell": {"a": 28.003, "b": 4.35, "c": 2.783, "beta": 93.83}, "sites": [["Ti", "4i", 0.09, 0, 0.6955], ["Ti", "4i", 0.2742, 0, 0.2243], ["V", "2a", 0, 0, 0], ["V", "4i", 0.3644, 0, 0.876], ["Mo", "4i", 0.1798, 0, 0.4325], ["Mo", "4i", 0.4547, 0, 0.6483]], "relaxed_in": "r²SCAN", "starting_structure": "a calculated one from the Alexandria database"}, "values": {"sites": {"Ti1": {"Vzz_1e21_V_per_m2": 0.44, "asymmetry": 0.15, "isotope": "49Ti", "quadrupole_coupling_size_MHz": 2.63, "highest_NQR_line_MHz": 0.562}, "Ti2": {"Vzz_1e21_V_per_m2": -0.91, "asymmetry": 0.3, "isotope": "49Ti", "quadrupole_coupling_size_MHz": 5.41, "highest_NQR_line_MHz": 1.15}, "V1": {"Vzz_1e21_V_per_m2": 1.7, "asymmetry": 0.19, "Vzz_axis": "at 79° to its shortest bond (to Mo)", "isotope": "51V", "quadrupole_coupling_size_MHz": 2.14, "highest_NQR_line_MHz": 0.458}, "V2": {"Vzz_1e21_V_per_m2": -0.79, "asymmetry": 0.66, "Vzz_axis": "at 81° to its shortest bond (to Mo)", "isotope": "51V", "quadrupole_coupling_size_MHz": 0.996, "highest_NQR_line_MHz": 0.204}, "Mo1": {"Vzz_1e21_V_per_m2": -5.43, "asymmetry": 0.02, "isotope": "95Mo", "quadrupole_coupling_size_MHz": 2.89, "highest_NQR_line_MHz": 0.866}, "Mo2": {"Vzz_1e21_V_per_m2": 4.94, "asymmetry": 0.75, "isotope": "95Mo", "quadrupole_coupling_size_MHz": 2.63, "highest_NQR_line_MHz": 0.725}}}, "ground_state": {"method": "r²SCAN", "program": "dft", "energy_above_hull_meV_per_atom": 40, "magnetic_order": "antiferromagnetic"}, "notes_on_the_results": {"notes": ["By Löwdin's projections, V1's d orbitals hold 3.88 electrons, and dxy + dx²−y² − (dxz + dyz)/2 − dz² is −0.02, with z along the axis of Vzz; V2's d orbitals hold 3.90 electrons, and dxy + dx²−y² − (dxz + dyz)/2 − dz² is +0.01, with z along the axis of Vzz. These counts move charge from anions to cations, so they compare only between sites with like neighbours, and to about 0.03 electron. A positive imbalance makes Vzz more positive, but uneven p orbitals, which aren't counted, often outweigh it.", "At Ti1, Ti2, Mo1 and Mo2, a coarser mesh of k-points may change the gradient by up to a quarter, or by 0.04 × 10²¹ V/m² where it is small."]}, "run_times": {"this_property": ["r²SCAN single point with electric field gradients, 2 runs (22 atoms, spin-polarised): 2.3 min (288 k-points) and 6.0 min (576 k-points) on 16 vCPUs (AMD EPYC).", "r²SCAN single point (22 atoms, 288 k-points, spin-polarised): 2.8 min on 16 vCPUs (AMD EPYC).", "Together these used 3.0 vCPU-hours."]}}